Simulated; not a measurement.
{"formula": "EuAl4S7", "space_group": "Pmn2_1", "property": "Mössbauer parameters", "of": {"nucleus": "151Eu"}, "method": {"name": "r²SCAN", "program": "dft", "known_error": "In our tests its isomer shifts missed 26 measured ones by 1.3 mm/s on average, of a range of 14."}, "notes": ["The parameters are for atoms at rest. Velocities are for the γ ray of 21.54 keV. The coupling is eQVzz, for the ground level's tabulated quadrupole moment Q of +903 mb (Stone, IAEA, INDC(NDS)-0833, 2021).", "The isomer shift is against EuF₃, from the density at the nucleus by a straight line that is fitted to the measured shifts of 26 sites. It spreads the shifts of Eu(II) about half as widely again as they are measured. For Eu(III) it has held only in oxides and a fluoride. Beside Cl and Br, r²SCAN left that ion partly divalent, and its shift 4 mm/s too low. We haven't compared this nucleus's calculated couplings with measured ones.", "Spin–orbit coupling is left out, which can move the gradients at and beside Eu. In our tests it moved some heavy elements' by next to nothing, and Bi's in Bi₂Se₃ by over half.", "The gradients are those of the magnetic state, whose order, uneven filling of the orbitals or slight distortion can give a site a gradient or an asymmetry that the structure's symmetry forbids.", "The remaining notes are on the crystal's structure and ground state.", "r²SCAN can make the volume of a compound of divalent Eu 5% too small.", "r²SCAN puts europium's filled 4f states too high, so the real gap may be much wider than r²SCAN's.", "r²SCAN can choose the wrong magnetic order, or give one to a crystal that really has none."], "caution": "The crystal's structure or ground state is in some doubt; see the notes after the results.", "structure": {"cell": {"a": 14.972, "b": 6.245, "c": 5.964}, "sites": [["Eu", "2a", 0, 0.1045, 0], ["Al", "4b", 0.1199, 0.6599, 0.2962], ["Al", "4b", 0.2488, 0.1746, 0.3085], ["S", "2a", 0, 0.8378, 0.4199], ["S", "4b", 0.1168, 0.315, 0.3922], ["S", "4b", 0.1189, 0.7092, 0.9235], ["S", "4b", 0.248, 0.8237, 0.4222]], "relaxed_in": "r²SCAN", "starting_structure": "a guess, made by putting other elements into another crystal's structure, and relaxing or resizing it with learned potentials"}, "values": {"sites": {"Eu": {"isomer_shift_mm_per_s": -14.9, "quadrupole_coupling_mm_per_s": -8.38, "Vzz_1e21_V_per_m2": -6.67, "asymmetry": 0.03, "Vzz_axis": "at 84° to its shortest bond (to S)"}}}, "ground_state": {"method": "r²SCAN", "program": "dft", "energy_above_hull_meV_per_atom": 43, "magnetic_order": "ferromagnetic", "kind_of_order_is_decided_in_this_method": false}, "notes_on_the_results": {"notes": ["No hyperfine field is given, since in our tests at Eu and Gd its contact part was 3 to 8 times the whole measured field.", "The remaining notes are on the crystal's structure and ground state.", "The magnetic order is undecided, since the lowest states are too close to rank with confidence.", "The gap depends on the order: in r²SCAN and on the same k-points, another state, with opposed spins and no net moment, has a gap that is 0.10 eV wider."]}, "run_times": {"this_property": ["r²SCAN single point with electric field gradients (24 atoms, 80 k-points, spin-polarised): 92 s on 16 vCPUs (Intel Xeon)."]}}